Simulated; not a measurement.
{"material": "amorphous Si₀.₇Ta₀.₃O₂.₁₅ on GaN", "family": "amorphous insulators on GaN and silicon carbide", "design": {"channel": "GaN", "host": "Si", "guest": "Ta", "share": 0.3, "nitrogen": 0}, "what": "one cell of amorphous Si₀.₇Ta₀.₃O₂.₁₅", "formula": "Ta10O73Si24", "method": "Quenched from the melt with the learned potential PET-MAD, which also gave the vibrations, and relaxed with its cell in r²SCAN (our DFT code). The gap with vibrations is from one snapshot, so its difference from the gap at rest is noisy. A gap is at Γ. It passes over one filled level for every 20 anions, and up to as many empty ones that are spread over fewer than ten atoms. The optical permittivity is from r²SCAN in VASP.", "check_against_measurements": {"summary": "Barriers for holes were compared with 18 photoemission values from three groups, mostly of simple oxides on GaN. A change of insulator within one group's values was 0.63 eV off, against 1.03 eV for predicting no change, but among the metal oxides alone it was hardly better than predicting no change. Barriers for electrons failed the same check (1.6 eV off, no better than no change), and oxynitrides, the interface's own dipole and the other properties are unchecked.", "properties": {"barrier for holes": {"bar": "missed, with an error in a change of 0.63 eV, where 0.5 was allowed and predicting no change gives 1.03", "least_change_taken_as_resolved": "0.65 eV"}}, "failed": {"barrier for electrons": "an error in a change of 1.63 eV, against a bar of 0.50 and 1.60 for predicting no change"}}, "known_limit": "Against 12 measured cases on GaN and SiC, ten of this method's conduction edges were within about 0.8 eV, as often high as low. MgO's was about 3 eV too low, and that of an oxide of Al and Ti 1.5 eV too high. So a change in the barrier for electrons between insulators was no better than predicting none.", "caveats": ["By our own rule, a cell is partly crystallised if its cations' strongest Bragg peak is over half a perfect crystal's. Glassy ones have 0.15 to 0.4 of it, and some lie between.", "The hybrid's gaps of these glasses can miss those of real films by about 2 eV either way. Silica's is 9.9 eV against a measured 8.9 (Afanas'ev and Stesmans, 2000), and MgO's barriers on GaN are 2.3 eV for holes and 0.1 for electrons, against a measured 1.2 and 2.8 (Supardan and colleagues, 2019)."], "quench_ps": 13.8, "partly_crystallised": false, "density_g_cm3": 3.664, "optical_permittivity_zz": 2.496, "gap_ev": {"r2scan": 4.758, "hse06": 5.907, "dielectric_dependent_pbe0": 8.176, "dielectric_dependent_pbe0_with_vibrations": 8.198}, "cations": {"Si": {"anions_around": 4.0, "median_bond_angstrom": 1.621}, "Ta": {"anions_around": 5.3, "median_bond_angstrom": 1.928}}, "largest_force_left_ev_angstrom": 0.029, "structure_from_learned_potential": {"lattice_angstrom": [[11.862, 0.0, 0.0], [0.0, 11.862, 0.0], [0.0, 0.0, 11.862]], "sites_fractional": [["Ta", 0.0735, 0.4007, 0.6368], ["Ta", 0.2763, 0.8062, 0.8396], ["Si", 0.646, 0.0137, 0.9645], ["O", 0.4572, 0.6631, 0.2472], ["O", 0.2938, 0.5358, 0.1747], ["Ta", 0.3533, 0.9927, 0.993], ["O", 0.3523, 0.9631, 0.8006], ["Si", 0.0274, 0.3564, 0.23], ["O", 0.5943, 0.1337, 0.4458], ["O", 0.7085, 0.3222, 0.116], ["O", 0.5878, 0.8066, 0.3669], ["O", 0.9341, 0.5913, 0.4194], ["O", 0.9219, 0.378, 0.5918], ["O", 0.4169, 0.2847, 0.3566], ["O", 0.7939, 0.2272, 0.4831], ["O", 0.6203, 0.7109, 0.0501], ["O", 0.3026, 0.1287, 0.9826], ["O", 0.182, 0.5177, 0.6894], ["O", 0.7566, 0.535, 0.1172], ["Si", 0.6992, 0.1425, 0.5336], ["O", 0.3476, 0.8965, 0.5916], ["Si", 0.7635, 0.4861, 0.861], ["O", 0.0245, 0.4287, 0.7886], ["O", 0.7239, 0.9214, 0.0274], ["O", 0.9627, 0.0446, 0.3218], ["O", 0.6574, 0.9971, 0.8294], ["Si", 0.8056, 0.412, 0.0865], ["Si", 0.7235, 0.7898, 0.347], ["O", 0.1305, 0.3237, 0.1427], ["Si", 0.0719, 0.1256, 0.3386], ["Si", 0.732, 0.6672, 0.1206], ["O", 0.247, 0.6541, 0.873], ["O", 0.8389, 0.7372, 0.0784], ["O", 0.6865, 0.2137, 0.6534], ["O", 0.7201, 0.6918, 0.2532], ["O", 0.0271, 0.2532, 0.3171], ["Si", 0.3759, 0.0068, 0.6714], ["O", 0.0208, 0.6743, 0.8203], ["O", 0.9127, 0.3754, 0.162], ["Ta", 0.6428, 0.9363, 0.6824], ["Si", 0.5052, 0.6967, 0.3713], ["O", 0.0963, 0.8487, 0.5121], ["O", 0.2229, 0.8755, 0.3317], ["O", 0.097, 0.027, 0.6523], ["Si", 0.4258, 0.5695, 0.1551], ["Si", 0.5148, 0.7122, 0.9633], ["O", 0.2175, 0.8883, 0.9534], ["Si", 0.0636, 0.5544, 0.3954], ["O", 0.4248, 0.8113, 0.9417], ["O", 0.7381, 0.8151, 0.7252], ["Si", 0.2707, 0.9872, 0.2673], ["O", 0.4992, 0.4574, 0.1297], ["O", 0.3759, 0.0446, 0.3361], ["O", 0.1058, 0.471, 0.4933], ["O", 0.6176, 0.3881, 0.5288], ["Ta", 0.4908, 0.4343, 0.9627], ["Si", 0.614, 0.5229, 0.5256], ["O", 0.802, 0.6146, 0.8422], ["O", 0.5556, 0.1787, 0.1846], ["O", 0.9589, 0.8625, 0.6886], ["O", 0.5316, 0.2841, 0.9832], ["O", 0.7792, 0.7434, 0.4623], ["O", 0.1305, 0.1242, 0.4616], ["Ta", 0.8767, 0.7502, 0.7734], ["O", 0.1349, 0.2545, 0.6386], ["Si", 0.9219, 0.9278, 0.2634], ["Si", 0.4244, 0.7851, 0.5864], ["O", 0.323, 0.9542, 0.1469], ["O", 0.325, 0.3911, 0.9806], ["O", 0.8389, 0.4173, 0.9539], ["O", 0.1374, 0.6695, 0.381], ["O", 0.6922, 0.1355, 0.0058], ["Si", 0.1656, 0.1283, 0.5932], ["O", 0.3889, 0.7015, 0.6959], ["Si", 0.4813, 0.6049, 0.7464], ["Si", 0.8489, 0.8652, 0.0309], ["O", 0.5085, 0.0318, 0.6623], ["Si", 0.6207, 0.2284, 0.0744], ["O", 0.0057, 0.8293, 0.3079], ["Si", 0.1172, 0.8058, 0.3844], ["O", 0.1697, 0.0799, 0.2541], ["O", 0.894, 0.8502, 0.9047], ["O", 0.4385, 0.4944, 0.8144], ["O", 0.5682, 0.5831, 0.4142], ["Ta", 0.4873, 0.1604, 0.3295], ["O", 0.7526, 0.5355, 0.5325], ["O", 0.1739, 0.8287, 0.7211], ["Ta", 0.7621, 0.3469, 0.5989], ["O", 0.5547, 0.6763, 0.8377], ["O", 0.0663, 0.4785, 0.2797], ["O", 0.1136, 0.51, 0.9898], ["O", 0.2983, 0.1081, 0.6226], ["O", 0.7528, 0.4147, 0.745], ["O", 0.636, 0.4808, 0.9208], ["O", 0.5155, 0.0094, 0.0003], ["Si", 0.0805, 0.8914, 0.6413], ["O", 0.4092, 0.7246, 0.4649], ["O", 0.4345, 0.6114, 0.0203], ["Si", 0.8472, 0.6365, 0.5137], ["O", 0.9005, 0.6581, 0.6335], ["O", 0.7287, 0.013, 0.573], ["O", 0.5528, 0.5735, 0.6356], ["Ta", 0.216, 0.4371, 0.0769], ["O", 0.7927, 0.8994, 0.3048], ["O", 0.9226, 0.9335, 0.1259], ["Ta", 0.1176, 0.5588, 0.8294], ["O", 0.5534, 0.8205, 0.6109]]}, "structure_after_r2scan": {"lattice_angstrom": [[11.97, 0.061, -0.123], [0.061, 11.853, -0.035], [-0.123, -0.035, 11.664]], "sites_fractional": [["Ta", 0.0703, 0.4006, 0.6394], ["Ta", 0.2781, 0.8018, 0.8403], ["Si", 0.6418, 0.012, 0.9656], ["O", 0.4604, 0.6703, 0.2408], ["O", 0.302, 0.5324, 0.1779], ["Ta", 0.3506, 0.9974, 0.9885], ["O", 0.3527, 0.9618, 0.8023], ["Si", 0.0343, 0.3543, 0.2301], ["O", 0.5839, 0.1417, 0.4487], ["O", 0.7139, 0.3199, 0.119], ["O", 0.5899, 0.8111, 0.3675], ["O", 0.9329, 0.5928, 0.414], ["O", 0.921, 0.3747, 0.5877], ["O", 0.4061, 0.2897, 0.3454], ["O", 0.7878, 0.2242, 0.4779], ["O", 0.6211, 0.7048, 0.0531], ["O", 0.2993, 0.1336, 0.9794], ["O", 0.1816, 0.5123, 0.6984], ["O", 0.7629, 0.5324, 0.1223], ["Si", 0.6939, 0.1437, 0.5324], ["O", 0.3462, 0.8979, 0.59], ["Si", 0.7632, 0.487, 0.8604], ["O", 0.0165, 0.4364, 0.7891], ["O", 0.7134, 0.9145, 0.0308], ["O", 0.9603, 0.0472, 0.3241], ["O", 0.6588, 0.9947, 0.8292], ["Si", 0.8094, 0.4087, 0.0881], ["Si", 0.7246, 0.7928, 0.3502], ["O", 0.1378, 0.3178, 0.1464], ["Si", 0.0707, 0.1246, 0.3407], ["Si", 0.7348, 0.6642, 0.1237], ["O", 0.248, 0.6526, 0.8778], ["O", 0.8378, 0.7362, 0.0807], ["O", 0.688, 0.2156, 0.6539], ["O", 0.7231, 0.692, 0.2576], ["O", 0.0307, 0.2544, 0.3217], ["Si", 0.3761, 0.0072, 0.6727], ["O", 0.0215, 0.6783, 0.8307], ["O", 0.9194, 0.3708, 0.1603], ["Ta", 0.6422, 0.9354, 0.6795], ["Si", 0.5075, 0.7021, 0.3684], ["O", 0.0952, 0.8535, 0.5095], ["O", 0.222, 0.8744, 0.3284], ["O", 0.0993, 0.0254, 0.6604], ["Si", 0.4303, 0.5691, 0.1542], ["Si", 0.5161, 0.7101, 0.9639], ["O", 0.2186, 0.8891, 0.9508], ["Si", 0.0624, 0.5566, 0.3946], ["O", 0.4259, 0.8093, 0.9436], ["O", 0.7411, 0.8139, 0.7167], ["Si", 0.268, 0.9877, 0.2662], ["O", 0.5068, 0.4584, 0.1302], ["O", 0.3713, 0.0474, 0.3367], ["O", 0.1021, 0.4748, 0.4973], ["O", 0.6186, 0.3897, 0.5214], ["Ta", 0.4939, 0.434, 0.96], ["Si", 0.6168, 0.5245, 0.5213], ["O", 0.8022, 0.6153, 0.8431], ["O", 0.5564, 0.1803, 0.186], ["O", 0.9613, 0.8594, 0.6895], ["O", 0.5371, 0.2839, 0.9815], ["O", 0.7809, 0.746, 0.4678], ["O", 0.1303, 0.1194, 0.4657], ["Ta", 0.8773, 0.7489, 0.7731], ["O", 0.1309, 0.2531, 0.6453], ["Si", 0.9184, 0.9308, 0.2646], ["Si", 0.4229, 0.786, 0.5846], ["O", 0.3215, 0.9575, 0.1443], ["O", 0.3305, 0.3892, 0.9809], ["O", 0.8385, 0.415, 0.9533], ["O", 0.1354, 0.6709, 0.3811], ["O", 0.6923, 0.1306, 0.0108], ["Si", 0.1641, 0.1269, 0.5999], ["O", 0.3888, 0.7005, 0.6927], ["Si", 0.4833, 0.6042, 0.7426], ["Si", 0.8405, 0.8642, 0.0324], ["O", 0.5071, 0.0316, 0.6633], ["Si", 0.6241, 0.228, 0.0771], ["O", 0.0048, 0.8313, 0.3033], ["Si", 0.1166, 0.8076, 0.3812], ["O", 0.1642, 0.0776, 0.2529], ["O", 0.8852, 0.8515, 0.9048], ["O", 0.44, 0.4943, 0.8091], ["O", 0.57, 0.587, 0.4093], ["Ta", 0.4793, 0.1649, 0.327], ["O", 0.7542, 0.5354, 0.5279], ["O", 0.1759, 0.8226, 0.7178], ["Ta", 0.7623, 0.3465, 0.594], ["O", 0.5556, 0.6766, 0.8363], ["O", 0.0708, 0.4783, 0.2787], ["O", 0.1191, 0.5065, 0.9967], ["O", 0.297, 0.1099, 0.6279], ["O", 0.753, 0.4175, 0.741], ["O", 0.6374, 0.4816, 0.9193], ["O", 0.5113, 0.0131, 0.9956], ["Si", 0.0808, 0.8904, 0.6424], ["O", 0.4098, 0.7275, 0.4596], ["O", 0.4364, 0.6082, 0.0164], ["Si", 0.8487, 0.6351, 0.5123], ["O", 0.9059, 0.6516, 0.6345], ["O", 0.7224, 0.0126, 0.5672], ["O", 0.5567, 0.5745, 0.6329], ["Ta", 0.224, 0.4303, 0.0816], ["O", 0.7923, 0.9019, 0.3085], ["O", 0.9134, 0.938, 0.1254], ["Ta", 0.116, 0.5595, 0.8372], ["O", 0.5506, 0.8193, 0.6115]]}, "run_times": ["r²SCAN and HSE06 on the channel's crystal in our DFT code (4 atoms): 11 s on 16 vCPUs (Intel Xeon).", "melt, quench and vibrations of the glass with PET-MAD, 6 runs (107 atoms): 2,480 to 3,565 s each on 4 vCPUs (AMD EPYC).", "r²SCAN relaxation of the glass in our DFT code, 6 runs (107 atoms): 156 to 542 s each on 16 vCPUs (Intel Xeon).", "levels of the glass in our DFT code, once with HSE06 and twice with dielectric-dependent PBE0, 6 runs (107 atoms): 221 to 719 s each on 16 vCPUs (AMD EPYC, Intel Xeon).", "melt and quench of the insulator on the channel with PET-MAD, 10 runs (303 atoms): 1,310 to 4,990 s each on 16 vCPUs (AMD EPYC).", "r²SCAN relaxation of the stack in our DFT code, 10 runs (393 atoms): 398 to 1,501 s each on 16 vCPUs (AMD EPYC, Intel Xeon)."]}